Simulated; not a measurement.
{"formula": "BaSmFe2O5", "space_group": "P4/mmm", "property": "altermagnetism and spin splitting", "method": {"name": "r²SCAN+U (U = 2.5 eV on Fe)", "program": "our DFT code", "known_error": "Its classing of a given order agreed with a second analysis for all 137 antiferromagnets in our tests, so it is as sure as the calculated order and structure."}, "notes": ["The class leaves out the moments of the 4f electrons that are held in the core, and so holds only while those have no order of their own.", "The remaining notes are on the crystal's structure and ground state.", "Sm is calculated as trivalent, with its 4f electrons held in the core, so their moment and levels are left out. Its PAW file is pslibrary's, regenerated with an added f projector that was set by agreement with VASP.", "Sm's empty 4f level may really lie below the conduction band, and narrow the gap.", "In our tests on oxides, the gap in r²SCAN with a U missed measured ones by 0.5 eV on average, and was about as often too wide as too narrow.", "r²SCAN+U can choose the wrong magnetic order, or give one to a crystal that really has none."], "caution": "The crystal's structure or ground state is in some doubt; see the notes after the results.", "values": {"is_altermagnet_without_4f_moments": false, "largest_spin_moment_within_a_sphere_without_4f_moments_μB": 3.69}, "structure": {"cell": {"a": 3.957, "c": 7.528}, "sites": [["Ba", "1a", 0, 0, 0], ["Sm", "1b", 0, 0, 0.5], ["Fe", "2h", 0.5, 0.5, 0.268], ["O", "1c", 0.5, 0.5, 0], ["O", "4i", 0, 0.5, 0.3057]], "relaxed_in": "r²SCAN+U (U = 2.5 eV on Fe)", "starting_structure": "a calculated one from the Open Quantum Materials Database"}, "ground_state": {"method": "r²SCAN+U", "program": "our DFT code", "energy_above_hull_meV_per_atom": 24, "magnetic_order_without_4f_moments": "antiferromagnetic"}, "notes_on_the_results": {"notes": ["In the calculated order, spins are parallel out to 3.49 Å, and opposed in all of the Fe–Fe pairs at 3.96 Å and in all at 4.04 Å. The real crystal's pattern can be another.", "It isn't an altermagnet, since a translation takes one spin's atoms to the other's, which makes the two spins' bands the same at every k-point. None of the orders that were searched is one.", "The remaining notes are on the crystal's structure and ground state.", "The crystal's relaxation began in space group Pmmm with 9 atoms in the primitive cell, and ended within 0.03 Å of the higher symmetry of space group P4/mmm.", "Another structure of this formula, one built by analogy with a form of BaDyFe₂O₅, in space group Pmma, lies 16 meV per atom below the crystal.", "The lowest calculated mixture of competing phases rests on the fitted energy of Fe, with which that metal's compounds are usually off by 0.1 eV for each of its atoms, and seldom by over 0.3. Alloys and other metal-rich compounds of Fe are left out in r²SCAN+U, and one of them might lower the mixture."]}}